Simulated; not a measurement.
{"formula": "Sr2CrTaO6", "space_group": "I4/m", "property": "refractive index and optical absorption", "method": {"name": "r²SCAN+U by independent particles, moved to HSE06's gap, without excitons, local fields, phonons or spin–orbit coupling", "program": "dft", "known_error": "We have no test on magnets, and in our tests on 54 other crystals with direct gaps over 1.2 eV, it missed the refractive index measured below the gap by 3% on average."}, "notes": ["In a magnet one shift for all transitions is crude, and those within an ion's own shell, which colour many such crystals, are missing.", "The onsets share the error of HSE06's gap. In our tests on 44 magnetic insulators of 3d metals, HSE06 missed the measured gap, mostly an edge of absorption, by 0.7 eV on average, and was usually too wide.", "The remaining notes are on the crystal's structure and ground state.", "In our tests on oxides, the gap in r²SCAN with a U missed measured ones by 0.5 eV on average, and was about as often too wide as too narrow.", "r²SCAN+U can choose the wrong magnetic order, or give one to a crystal that really has none."], "values": {"refractive_index_at_long_wavelengths": 2.08, "electronic_permittivity": 4.34, "refractive_index_at_589_nm": 2.13, "refractive_index_at_589_nm_by_polarisation": {"across c": 2.13, "along c": 2.14}, "birefringence_at_long_wavelengths": 0.011, "birefringence_at_589_nm": 0.012, "abbe_number": 31, "onset_of_direct_absorption_at_1_per_μm_eV": 4.79, "onset_above_band_gap_eV": 0.83, "onset_of_direct_absorption_at_10_per_μm_eV": 5.02, "direct_absorption_at_589_nm_per_μm": 0, "efficiency_of_an_ideal_solar_cell_0.5_μm_thick_by_direct_absorption_percent": 0.0}, "structure": {"cell": {"a": 5.565, "c": 7.926}, "sites": [["Sr", "4d", 0, 0.5, 0.25], ["Cr", "2a", 0, 0, 0], ["Ta", "2b", 0, 0, 0.5], ["O", "4e", 0, 0, 0.2503], ["O", "8h", 0.2222, 0.2785, 0]], "relaxed_in": "r²SCAN+U (U = 1 eV on Cr)", "starting_structure": "a calculated one from the Open Quantum Materials Database"}, "ground_state": {"method": "r²SCAN+U", "program": "dft", "energy_above_hull_meV_per_atom": 0, "magnetic_order": "antiferromagnetic"}, "notes_on_the_results": {"notes": ["Every transition is moved up by 1.23 eV, which makes the least direct gap 4.26 eV, as in HSE06. The band gap in HSE06 is 3.96 eV, and without phonons nothing is absorbed between the two.", "The transition across r²SCAN+U's least direct gap is weak: its Kane energy 2|p|²/m is 0.02 eV, as a mean over polarisations (0.03 across c and 0.00 along c). That is summed over the 2 transitions within about 0.03 eV of the lowest. The first transition at that point whose mean Kane energy is 1 eV or more lies 0.88 eV higher.", "Direct absorption that is under 1 per μm, but can still matter in a thick piece, begins at the least direct gap of 4.26 eV.", "Some polarisation reaches 1 per μm at 4.74 eV, and at 4.96 eV all of them do, a spread of 0.22 eV. By axis, it is first reached at 4.74 eV across c and 4.96 eV along c.", "Up to 11 eV, the mean ε₂, smoothed by 0.1 eV, has peaks of 3.2 at 5.2 eV, 7.1 at 7.4 eV and 4.0 at 10.4 eV."]}, "run_times": {"this_property": ["HSE06 single point with band energies (20 atoms, 32 k-points, bands at 1 k-point, spin-polarised): 35 s on 16 vCPUs (AMD EPYC).", "r²SCAN+U single point with independent-particle optics, 2 runs (20 atoms, 150 k-points, spin-polarised): 36 s (1 k-point for the optics, 71 empty bands) and 8.3 min (96 empty bands, k·p interpolation between the k-points) on 16 vCPUs (AMD EPYC).", "Together these used 2.5 vCPU-hours."]}}